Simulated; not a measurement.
{"material": "amorphous Nb₀.₈La₀.₂O₂.₃ on GaN", "family": "amorphous insulators on GaN and silicon carbide", "design": {"channel": "GaN", "host": "Nb", "guest": "La", "share": 0.2, "nitrogen": 0}, "what": "one periodic stack of amorphous Nb₀.₈La₀.₂O₂.₃ and GaN(0001), with two interfaces", "formula": "Ga120La6Nb24H18N120O78", "method": "Quenched from the melt with the learned potential PET-MAD, and partly relaxed in r²SCAN with the channel's inner planes held. The barriers use this stack's line-up, HSE06 edges for the channel, and dielectric-dependent PBE0 edges for the vibrating glass. The channel is two mirrored halves, whose backs are capped with hydrogen and face each other across a gap.", "check_against_measurements": {"summary": "Barriers for holes were compared with 18 photoemission values from three groups, mostly of simple oxides on GaN. A change of insulator within one group's values was 0.63 eV off, against 1.03 eV for predicting no change, but among the metal oxides alone it was hardly better than predicting no change. Barriers for electrons failed the same check (1.6 eV off, no better than no change), and oxynitrides, the interface's own dipole and the other properties are unchecked.", "properties": {"barrier for holes": {"bar": "missed, with an error in a change of 0.63 eV, where 0.5 was allowed and predicting no change gives 1.03", "least_change_taken_as_resolved": "0.65 eV"}}, "failed": {"barrier for electrons": "an error in a change of 1.63 eV, against a bar of 0.50 and 1.60 for predicting no change"}}, "known_limit": "Against 12 measured cases on GaN and SiC, ten of this method's conduction edges were within about 0.8 eV, as often high as low. MgO's was about 3 eV too low, and that of an oxide of Al and Ti 1.5 eV too high. So a change in the barrier for electrons between insulators was no better than predicting none.", "caveats": ["By our own rule, a cell is partly crystallised if its cations' strongest Bragg peak is over half a perfect crystal's. Glassy ones have 0.15 to 0.4 of it, and some lie between.", "The hybrid's gaps of these glasses can miss those of real films by about 2 eV either way. Silica's is 9.9 eV against a measured 8.9 (Afanas'ev and Stesmans, 2000), and MgO's barriers on GaN are 2.3 eV for holes and 0.1 for electrons, against a measured 1.2 and 2.8 (Supardan and colleagues, 2019)."], "quench_ps": 13.8, "partly_crystallised": false, "strongest_bragg_peak_of_the_cations": 0.316, "barriers_ev": {"electrons": 0.918, "holes": 1.189}, "r2scan_gap_at_one_k_point_ev": 2.288, "largest_force_left_ev_angstrom": 0.042, "structure_from_learned_potential": {"lattice_angstrom": [[9.567, 5.524, 0.0], [-9.567, 5.524, 0.0], [0.0, 0.0, 49.4]], "sites_fractional": [["Ga", 0.0006, 0.4994, 0.5669], ["Ga", 0.1672, 0.8341, 0.5664], ["Ga", 0.9954, 0.9988, 0.5687], ["Ga", 0.1668, 0.3353, 0.5686], ["Ga", 0.333, 0.6649, 0.5678], ["Ga", 0.3282, 0.1654, 0.5703], ["Ga", 0.5052, 0.502, 0.5692], ["Ga", 0.6666, 0.8349, 0.5667], ["Ga", 0.4981, 0.002, 0.5665], ["Ga", 0.6657, 0.3364, 0.568], ["Ga", 0.8383, 0.6695, 0.5677], ["Ga", 0.8328, 0.1696, 0.5666], ["N", 0.1681, 0.6654, 0.5546], ["N", 0.3324, 0.0026, 0.5548], ["N", 0.162, 0.1665, 0.5559], ["N", 0.3376, 0.5007, 0.5558], ["N", 0.4978, 0.8329, 0.5548], ["N", 0.4968, 0.3315, 0.556], ["N", 0.6701, 0.6694, 0.5551], ["N", 0.8317, 0.0023, 0.5548], ["N", 0.6642, 0.1689, 0.5548], ["N", 0.8339, 0.5003, 0.5545], ["N", 0.001, 0.8371, 0.5545], ["N", 0.0014, 0.3339, 0.5542], ["Ga", 0.167, 0.6663, 0.5152], ["Ga", 0.3331, 0.001, 0.5154], ["Ga", 0.166, 0.1665, 0.5162], ["Ga", 0.3342, 0.4999, 0.5159], ["Ga", 0.4995, 0.833, 0.5152], ["Ga", 0.4991, 0.3327, 0.5161], ["Ga", 0.6671, 0.6666, 0.5156], ["Ga", 0.8337, 0.0004, 0.5153], ["Ga", 0.6664, 0.1674, 0.5153], ["Ga", 0.8334, 0.5, 0.5153], ["Ga", 0.9998, 0.834, 0.5153], ["Ga", 0.0008, 0.3335, 0.5151], ["N", 0.0, 0.5, 0.5024], ["N", 0.1667, 0.8333, 0.5024], ["N", 0.0, 0.0, 0.5024], ["N", 0.1667, 0.3333, 0.5024], ["N", 0.3333, 0.6667, 0.5024], ["N", 0.3333, 0.1667, 0.5024], ["N", 0.5, 0.5, 0.5024], ["N", 0.6667, 0.8333, 0.5024], ["N", 0.5, 0.0, 0.5024], ["N", 0.6667, 0.3333, 0.5024], ["N", 0.8333, 0.6667, 0.5024], ["N", 0.8333, 0.1667, 0.5024], ["Ga", 0.0, 0.5, 0.4628], ["Ga", 0.1667, 0.8333, 0.4628], ["Ga", 0.0, 0.0, 0.4628], ["Ga", 0.1667, 0.3333, 0.4628], ["Ga", 0.3333, 0.6667, 0.4628], ["Ga", 0.3333, 0.1667, 0.4628], ["Ga", 0.5, 0.5, 0.4628], ["Ga", 0.6667, 0.8333, 0.4628], ["Ga", 0.5, 0.0, 0.4628], ["Ga", 0.6667, 0.3333, 0.4628], ["Ga", 0.8333, 0.6667, 0.4628], ["Ga", 0.8333, 0.1667, 0.4628], ["N", 0.1667, 0.6667, 0.4499], ["N", 0.3333, 1.0, 0.4499], ["N", 0.1667, 0.1667, 0.4499], ["N", 0.3333, 0.5, 0.4499], ["N", 0.5, 0.8333, 0.4499], ["N", 0.5, 0.3333, 0.4499], ["N", 0.6667, 0.6667, 0.4499], ["N", 0.8333, 1.0, 0.4499], ["N", 0.6667, 0.1667, 0.4499], ["N", 0.8333, 0.5, 0.4499], ["N", 0.0, 0.8333, 0.4499], ["N", 1.0, 0.3333, 0.4499], ["Ga", 0.1667, 0.6667, 0.4102], ["Ga", 0.3333, 1.0, 0.4102], ["Ga", 0.1667, 0.1667, 0.4102], ["Ga", 0.3333, 0.5, 0.4102], ["Ga", 0.5, 0.8333, 0.4102], ["Ga", 0.5, 0.3333, 0.4102], ["Ga", 0.6667, 0.6667, 0.4102], ["Ga", 0.8333, 1.0, 0.4102], ["Ga", 0.6667, 0.1667, 0.4102], ["Ga", 0.8333, 0.5, 0.4102], ["Ga", 0.0, 0.8333, 0.4102], ["Ga", 1.0, 0.3333, 0.4102], ["N", 0.0, 0.5, 0.3973], ["N", 0.1667, 0.8333, 0.3973], ["N", 0.0, 0.0, 0.3973], ["N", 0.1667, 0.3333, 0.3973], ["N", 0.3333, 0.6667, 0.3973], ["N", 0.3333, 0.1667, 0.3973], ["N", 0.5, 0.5, 0.3973], ["N", 0.6667, 0.8333, 0.3973], ["N", 0.5, 0.0, 0.3973], ["N", 0.6667, 0.3333, 0.3973], ["N", 0.8333, 0.6667, 0.3973], ["N", 0.8333, 0.1667, 0.3973], ["Ga", 0.0, 0.5, 0.3577], ["Ga", 0.1667, 0.8333, 0.3577], ["Ga", 0.0, 0.0, 0.3577], ["Ga", 0.1667, 0.3333, 0.3577], ["Ga", 0.3333, 0.6667, 0.3577], ["Ga", 0.3333, 0.1667, 0.3577], ["Ga", 0.5, 0.5, 0.3577], ["Ga", 0.6667, 0.8333, 0.3577], ["Ga", 0.5, 0.0, 0.3577], ["Ga", 0.6667, 0.3333, 0.3577], ["Ga", 0.8333, 0.6667, 0.3577], ["Ga", 0.8333, 0.1667, 0.3577], ["N", 0.1667, 0.6667, 0.3447], ["N", 0.3333, 1.0, 0.3447], ["N", 0.1667, 0.1667, 0.3447], ["N", 0.3333, 0.5, 0.3447], ["N", 0.5, 0.8333, 0.3447], ["N", 0.5, 0.3333, 0.3447], ["N", 0.6667, 0.6667, 0.3447], ["N", 0.8333, 1.0, 0.3447], ["N", 0.6667, 0.1667, 0.3447], ["N", 0.8333, 0.5, 0.3447], ["N", 0.0, 0.8333, 0.3447], ["N", 1.0, 0.3333, 0.3447], ["H", 0.3333, 1.0, 0.3241], ["H", 0.1667, 0.1667, 0.3241], ["H", 0.3333, 0.5, 0.3241], ["H", 0.5, 0.8333, 0.3241], ["H", 0.6667, 0.6667, 0.3241], ["H", 0.6667, 0.1667, 0.3241], ["H", 0.8333, 0.5, 0.3241], ["H", 0.0, 0.8333, 0.3241], ["H", 1.0, 0.3333, 0.3241], ["Ga", 0.0071, 0.5078, 0.9994], ["Ga", 0.1617, 0.8347, 0.0028], ["Ga", 0.0012, 0.0052, 0.9978], ["Ga", 0.1712, 0.3424, 0.9968], ["Ga", 0.3384, 0.6707, 0.001], ["Ga", 0.3337, 0.167, 1.0], ["Ga", 0.5058, 0.5051, 0.9971], ["Ga", 0.6751, 0.8439, 0.0022], ["Ga", 0.4991, 0.0003, 0.001], ["Ga", 0.6725, 0.3414, 0.9989], ["Ga", 0.8354, 0.6735, 0.0029], ["Ga", 0.8386, 0.1739, 0.0007], ["N", 0.172, 0.6724, 0.0136], ["N", 0.3333, 0.0022, 0.0138], ["N", 0.1685, 0.1725, 0.0111], ["N", 0.3393, 0.5028, 0.012], ["N", 0.5038, 0.8375, 0.0136], ["N", 0.5018, 0.3364, 0.0112], ["N", 0.6647, 0.6701, 0.0133], ["N", 0.8413, 0.0095, 0.014], ["N", 0.6673, 0.171, 0.0116], ["N", 0.8395, 0.5058, 0.0128], ["N", 0.0001, 0.842, 0.0145], ["N", 0.0056, 0.3411, 0.0123], ["Ga", 0.1672, 0.6669, 0.0529], ["Ga", 0.3334, 0.0007, 0.053], ["Ga", 0.1662, 0.1674, 0.0514], ["Ga", 0.3342, 0.4993, 0.0518], ["Ga", 0.5002, 0.8336, 0.053], ["Ga", 0.5002, 0.3342, 0.0517], ["Ga", 0.6651, 0.6662, 0.0527], ["Ga", 0.8355, 0.0015, 0.0529], ["Ga", 0.667, 0.1675, 0.0522], ["Ga", 0.8347, 0.5004, 0.0525], ["Ga", 0.0001, 0.8354, 0.0533], ["Ga", 0.0018, 0.3348, 0.052], ["N", 0.0, 0.5, 0.0655], ["N", 0.1667, 0.8333, 0.0655], ["N", 0.0, 0.0, 0.0655], ["N", 0.1667, 0.3333, 0.0655], ["N", 0.3333, 0.6667, 0.0655], ["N", 0.3333, 0.1667, 0.0655], ["N", 0.5, 0.5, 0.0655], ["N", 0.6667, 0.8333, 0.0655], ["N", 0.5, 0.0, 0.0655], ["N", 0.6667, 0.3333, 0.0655], ["N", 0.8333, 0.6667, 0.0655], ["N", 0.8333, 0.1667, 0.0655], ["Ga", 0.0, 0.5, 0.1051], ["Ga", 0.1667, 0.8333, 0.1051], ["Ga", 0.0, 0.0, 0.1051], ["Ga", 0.1667, 0.3333, 0.1051], ["Ga", 0.3333, 0.6667, 0.1051], ["Ga", 0.3333, 0.1667, 0.1051], ["Ga", 0.5, 0.5, 0.1051], ["Ga", 0.6667, 0.8333, 0.1051], ["Ga", 0.5, 0.0, 0.1051], ["Ga", 0.6667, 0.3333, 0.1051], ["Ga", 0.8333, 0.6667, 0.1051], ["Ga", 0.8333, 0.1667, 0.1051], ["N", 0.1667, 0.6667, 0.1181], ["N", 0.3333, 1.0, 0.1181], ["N", 0.1667, 0.1667, 0.1181], ["N", 0.3333, 0.5, 0.1181], ["N", 0.5, 0.8333, 0.1181], ["N", 0.5, 0.3333, 0.1181], ["N", 0.6667, 0.6667, 0.1181], ["N", 0.8333, 1.0, 0.1181], ["N", 0.6667, 0.1667, 0.1181], ["N", 0.8333, 0.5, 0.1181], ["N", 0.0, 0.8333, 0.1181], ["N", 1.0, 0.3333, 0.1181], ["Ga", 0.1667, 0.6667, 0.1577], ["Ga", 0.3333, 1.0, 0.1577], ["Ga", 0.1667, 0.1667, 0.1577], ["Ga", 0.3333, 0.5, 0.1577], ["Ga", 0.5, 0.8333, 0.1577], ["Ga", 0.5, 0.3333, 0.1577], ["Ga", 0.6667, 0.6667, 0.1577], ["Ga", 0.8333, 1.0, 0.1577], ["Ga", 0.6667, 0.1667, 0.1577], ["Ga", 0.8333, 0.5, 0.1577], ["Ga", 0.0, 0.8333, 0.1577], ["Ga", 1.0, 0.3333, 0.1577], ["N", 0.0, 0.5, 0.1707], ["N", 0.1667, 0.8333, 0.1707], ["N", 0.0, 0.0, 0.1707], ["N", 0.1667, 0.3333, 0.1707], ["N", 0.3333, 0.6667, 0.1707], ["N", 0.3333, 0.1667, 0.1707], ["N", 0.5, 0.5, 0.1707], ["N", 0.6667, 0.8333, 0.1707], ["N", 0.5, 0.0, 0.1707], ["N", 0.6667, 0.3333, 0.1707], ["N", 0.8333, 0.6667, 0.1707], ["N", 0.8333, 0.1667, 0.1707], ["Ga", 0.0, 0.5, 0.2103], ["Ga", 0.1667, 0.8333, 0.2103], ["Ga", 0.0, 0.0, 0.2103], ["Ga", 0.1667, 0.3333, 0.2103], ["Ga", 0.3333, 0.6667, 0.2103], ["Ga", 0.3333, 0.1667, 0.2103], ["Ga", 0.5, 0.5, 0.2103], ["Ga", 0.6667, 0.8333, 0.2103], ["Ga", 0.5, 0.0, 0.2103], ["Ga", 0.6667, 0.3333, 0.2103], ["Ga", 0.8333, 0.6667, 0.2103], ["Ga", 0.8333, 0.1667, 0.2103], ["N", 0.1667, 0.6667, 0.2233], ["N", 0.3333, 1.0, 0.2233], ["N", 0.1667, 0.1667, 0.2233], ["N", 0.3333, 0.5, 0.2233], ["N", 0.5, 0.8333, 0.2233], ["N", 0.5, 0.3333, 0.2233], ["N", 0.6667, 0.6667, 0.2233], ["N", 0.8333, 1.0, 0.2233], ["N", 0.6667, 0.1667, 0.2233], ["N", 0.8333, 0.5, 0.2233], ["N", 0.0, 0.8333, 0.2233], ["N", 1.0, 0.3333, 0.2233], ["H", 0.3333, 1.0, 0.2439], ["H", 0.1667, 0.1667, 0.2439], ["H", 0.3333, 0.5, 0.2439], ["H", 0.5, 0.8333, 0.2439], ["H", 0.6667, 0.6667, 0.2439], ["H", 0.6667, 0.1667, 0.2439], ["H", 0.8333, 0.5, 0.2439], ["H", 0.0, 0.8333, 0.2439], ["H", 1.0, 0.3333, 0.2439], ["O", 0.8243, 0.3271, 0.7032], ["O", 0.0553, 0.5418, 0.9628], ["Nb", 0.8174, 0.0389, 0.9395], ["Nb", 0.6597, 0.4776, 0.9345], ["Nb", 0.8112, 0.9043, 0.634], ["La", 0.3307, 0.0127, 0.8219], ["O", 0.5738, 0.5767, 0.9043], ["Nb", 0.765, 0.4236, 0.7735], ["O", 0.2846, 0.3262, 0.8909], ["O", 0.3697, 0.0411, 0.9116], ["O", 0.8097, 0.2147, 0.8583], ["Nb", 0.249, 0.391, 0.6925], ["O", 0.8078, 0.3058, 0.9079], ["O", 0.0849, 0.4546, 0.9104], ["O", 0.1167, 0.8289, 0.8021], ["O", 0.489, 0.9845, 0.6043], ["O", 0.9282, 0.0465, 0.6563], ["O", 0.3809, 0.2502, 0.812], ["O", 0.9982, 0.3551, 0.6496], ["O", 0.1863, 0.3609, 0.9598], ["Nb", 0.1319, 0.7011, 0.7825], ["O", 0.3478, 0.5906, 0.9109], ["O", 0.3449, 0.6684, 0.6069], ["O", 0.425, 0.0219, 0.779], ["O", 0.5834, 0.4205, 0.659], ["O", 0.8606, 0.666, 0.6045], ["O", 0.7379, 0.2202, 0.6549], ["O", 0.6664, 0.9976, 0.9179], ["O", 0.5526, 0.5172, 0.6054], ["O", 0.6893, 0.3625, 0.606], ["La", 0.1688, 0.1015, 0.6413], ["O", 0.538, 0.519, 0.9587], ["O", 0.7865, 0.4537, 0.842], ["La", 0.1925, 0.2077, 0.9321], ["O", 0.349, 0.6645, 0.9634], ["O", 0.5421, 0.214, 0.8449], ["La", 0.5885, 0.1496, 0.8882], ["O", 0.1682, 0.8307, 0.7511], ["O", 0.357, 0.4861, 0.7233], ["O", 0.6535, 0.465, 0.7956], ["O", 0.5073, 0.0648, 0.6866], ["O", 0.1442, 0.6434, 0.6448], ["O", 0.2397, 0.7675, 0.9241], ["Nb", 0.8282, 0.3353, 0.6256], ["O", 0.4483, 0.9662, 0.9642], ["Nb", 0.3512, 0.9756, 0.7451], ["O", 0.8325, 0.7116, 0.9671], ["O", 0.2028, 0.5814, 0.7037], ["O", 0.8468, 0.1789, 0.9633], ["O", 0.0572, 0.277, 0.6983], ["O", 0.6561, 0.8472, 0.6043], ["O", 0.8563, 0.5214, 0.6438], ["O", 0.6502, 0.918, 0.6502], ["O", 0.3365, 0.5865, 0.856], ["O", 0.3941, 0.9429, 0.8662], ["Nb", 0.1957, 0.6172, 0.8429], ["O", 0.824, 0.1986, 0.6031], ["O", 0.9655, 0.1603, 0.9105], ["Nb", 0.9336, 0.8048, 0.9363], ["O", 0.0492, 0.5267, 0.8133], ["O", 0.0049, 0.49, 0.6046], ["Nb", 0.1954, 0.5892, 0.9375], ["O", 0.2942, 0.1506, 0.6062], ["Nb", 0.2995, 0.9587, 0.9462], ["Nb", 0.9478, 0.3026, 0.8913], ["O", 0.6706, 0.3558, 0.743], ["La", 0.5503, 0.7307, 0.9338], ["Nb", 0.1661, 0.493, 0.6313], ["O", 0.4057, 0.8366, 0.6565], ["O", 0.1534, 0.811, 0.6027], ["Nb", 0.4868, 0.8439, 0.6237], ["O", 0.2842, 0.4859, 0.6582], ["O", 0.508, 0.7463, 0.7012], ["Nb", 0.8757, 0.3673, 0.8321], ["O", 0.6957, 0.8937, 0.966], ["O", 0.7455, 0.7209, 0.6463], ["O", 0.1125, 0.918, 0.9174], ["O", 0.3165, 0.1289, 0.962], ["O", 0.1751, 0.9775, 0.8612], ["O", 0.953, 0.9744, 0.6059], ["O", 0.9441, 0.5771, 0.7679], ["Nb", 0.5507, 0.9224, 0.6864], ["O", 0.8175, 0.8619, 0.9213], ["Nb", 0.6828, 0.532, 0.6313], ["Nb", 0.2277, 0.8918, 0.8847], ["O", 0.6945, 0.3876, 0.9625], ["Nb", 0.872, 0.2267, 0.6835], ["Nb", 0.5431, 0.3659, 0.828], ["O", 0.4269, 0.8798, 0.7247], ["Nb", 0.3425, 0.6593, 0.7263], ["O", 0.1735, 0.369, 0.6055], ["O", 0.1295, 0.8399, 0.9655], ["O", 0.7947, 0.2993, 0.7962], ["O", 0.9906, 0.0117, 0.9593], ["O", 0.2824, 0.7448, 0.8151], ["O", 0.1412, 0.7047, 0.8683], ["La", 0.5629, 0.2793, 0.6982], ["O", 0.5675, 0.3321, 0.9123], ["O", 0.508, 0.4743, 0.8518], ["O", 0.2673, 0.6624, 0.7613], ["O", 0.0435, 0.4204, 0.8572], ["Nb", 0.0268, 0.7077, 0.6298], ["O", 0.3774, 0.1309, 0.728], ["O", 0.05, 0.8559, 0.6498], ["Nb", 0.4095, 0.5035, 0.8828], ["O", 0.7428, 0.0455, 0.6971], ["O", 0.299, 0.2648, 0.682], ["O", 0.8437, 0.6231, 0.9201]]}, "structure_after_r2scan": {"lattice_angstrom": [[9.567, 5.524, 0.0], [-9.567, 5.524, 0.0], [0.0, 0.0, 49.4]], "sites_fractional": [["Ga", 0.0001, 0.4973, 0.5673], ["Ga", 0.1666, 0.832, 0.5666], ["Ga", 0.9945, 0.9965, 0.569], ["Ga", 0.1663, 0.3336, 0.5683], ["Ga", 0.3328, 0.663, 0.568], ["Ga", 0.3274, 0.1634, 0.5702], ["Ga", 0.5047, 0.4999, 0.5693], ["Ga", 0.6662, 0.8332, 0.5668], ["Ga", 0.4977, 0.9999, 0.567], ["Ga", 0.6653, 0.3342, 0.5683], ["Ga", 0.8378, 0.6671, 0.568], ["Ga", 0.8326, 0.1684, 0.5666], ["N", 0.1678, 0.6635, 0.5548], ["N", 0.3322, 0.0004, 0.555], ["N", 0.1612, 0.1646, 0.5559], ["N", 0.3376, 0.4993, 0.5558], ["N", 0.4976, 0.8313, 0.5549], ["N", 0.4968, 0.3299, 0.556], ["N", 0.67, 0.6677, 0.5553], ["N", 0.8313, 0.0008, 0.5549], ["N", 0.6636, 0.1669, 0.5549], ["N", 0.8336, 0.4983, 0.5547], ["N", 0.0005, 0.835, 0.5547], ["N", 0.001, 0.3327, 0.5542], ["Ga", 0.1669, 0.666, 0.5154], ["Ga", 0.3332, 0.0008, 0.5156], ["Ga", 0.1658, 0.1663, 0.5162], ["Ga", 0.3343, 0.4998, 0.5159], ["Ga", 0.4994, 0.8329, 0.5154], ["Ga", 0.4992, 0.3325, 0.5162], ["Ga", 0.6671, 0.6664, 0.5157], ["Ga", 0.8337, 0.0003, 0.5154], ["Ga", 0.6662, 0.1671, 0.5154], ["Ga", 0.8334, 0.4998, 0.5155], ["Ga", 0.9997, 0.8338, 0.5155], ["Ga", 0.0007, 0.3335, 0.5152], ["N", 0.0, 0.5, 0.5024], ["N", 0.1667, 0.8333, 0.5024], ["N", 0.0, 0.0, 0.5024], ["N", 0.1667, 0.3333, 0.5024], ["N", 0.3333, 0.6667, 0.5024], ["N", 0.3333, 0.1667, 0.5024], ["N", 0.5, 0.5, 0.5024], ["N", 0.6667, 0.8333, 0.5024], ["N", 0.5, 0.0, 0.5024], ["N", 0.6667, 0.3333, 0.5024], ["N", 0.8333, 0.6667, 0.5024], ["N", 0.8333, 0.1667, 0.5024], ["Ga", 0.0, 0.5, 0.4628], ["Ga", 0.1667, 0.8333, 0.4628], ["Ga", 0.0, 0.0, 0.4628], ["Ga", 0.1667, 0.3333, 0.4628], ["Ga", 0.3333, 0.6667, 0.4628], ["Ga", 0.3333, 0.1667, 0.4628], ["Ga", 0.5, 0.5, 0.4628], ["Ga", 0.6667, 0.8333, 0.4628], ["Ga", 0.5, 0.0, 0.4628], ["Ga", 0.6667, 0.3333, 0.4628], ["Ga", 0.8333, 0.6667, 0.4628], ["Ga", 0.8333, 0.1667, 0.4628], ["N", 0.1667, 0.6667, 0.4499], ["N", 0.3333, 1.0, 0.4499], ["N", 0.1667, 0.1667, 0.4499], ["N", 0.3333, 0.5, 0.4499], ["N", 0.5, 0.8333, 0.4499], ["N", 0.5, 0.3333, 0.4499], ["N", 0.6667, 0.6667, 0.4499], ["N", 0.8333, 1.0, 0.4499], ["N", 0.6667, 0.1667, 0.4499], ["N", 0.8333, 0.5, 0.4499], ["N", 0.0, 0.8333, 0.4499], ["N", 1.0, 0.3333, 0.4499], ["Ga", 0.1667, 0.6667, 0.4102], ["Ga", 0.3333, 1.0, 0.4102], ["Ga", 0.1667, 0.1667, 0.4102], ["Ga", 0.3333, 0.5, 0.4102], ["Ga", 0.5, 0.8333, 0.4102], ["Ga", 0.5, 0.3333, 0.4102], ["Ga", 0.6667, 0.6667, 0.4102], ["Ga", 0.8333, 1.0, 0.4102], ["Ga", 0.6667, 0.1667, 0.4102], ["Ga", 0.8333, 0.5, 0.4102], ["Ga", 0.0, 0.8333, 0.4102], ["Ga", 1.0, 0.3333, 0.4102], ["N", 0.0, 0.5, 0.3973], ["N", 0.1667, 0.8333, 0.3973], ["N", 0.0, 0.0, 0.3973], ["N", 0.1667, 0.3333, 0.3973], ["N", 0.3333, 0.6667, 0.3973], ["N", 0.3333, 0.1667, 0.3973], ["N", 0.5, 0.5, 0.3973], ["N", 0.6667, 0.8333, 0.3973], ["N", 0.5, 0.0, 0.3973], ["N", 0.6667, 0.3333, 0.3973], ["N", 0.8333, 0.6667, 0.3973], ["N", 0.8333, 0.1667, 0.3973], ["Ga", 0.0, 0.5, 0.3577], ["Ga", 0.1667, 0.8333, 0.3577], ["Ga", 0.0, 0.0, 0.3577], ["Ga", 0.1667, 0.3333, 0.3577], ["Ga", 0.3333, 0.6667, 0.3577], ["Ga", 0.3333, 0.1667, 0.3577], ["Ga", 0.5, 0.5, 0.3577], ["Ga", 0.6667, 0.8333, 0.3577], ["Ga", 0.5, 0.0, 0.3577], ["Ga", 0.6667, 0.3333, 0.3577], ["Ga", 0.8333, 0.6667, 0.3577], ["Ga", 0.8333, 0.1667, 0.3577], ["N", 0.1667, 0.6667, 0.3447], ["N", 0.3333, 1.0, 0.3447], ["N", 0.1667, 0.1667, 0.3447], ["N", 0.3333, 0.5, 0.3447], ["N", 0.5, 0.8333, 0.3447], ["N", 0.5, 0.3333, 0.3447], ["N", 0.6667, 0.6667, 0.3447], ["N", 0.8333, 1.0, 0.3447], ["N", 0.6667, 0.1667, 0.3447], ["N", 0.8333, 0.5, 0.3447], ["N", 0.0, 0.8333, 0.3447], ["N", 1.0, 0.3333, 0.3447], ["H", 0.3333, 1.0, 0.3241], ["H", 0.1667, 0.1667, 0.3241], ["H", 0.3333, 0.5, 0.3241], ["H", 0.5, 0.8333, 0.3241], ["H", 0.6667, 0.6667, 0.3241], ["H", 0.6667, 0.1667, 0.3241], ["H", 0.8333, 0.5, 0.3241], ["H", 0.0, 0.8333, 0.3241], ["H", 1.0, 0.3333, 0.3241], ["Ga", 0.0045, 0.5032, 0.9994], ["Ga", 0.1589, 0.8299, 0.0027], ["Ga", 0.9979, 0.0002, 0.9978], ["Ga", 0.1695, 0.3384, 0.9972], ["Ga", 0.3368, 0.6661, 0.0006], ["Ga", 0.3311, 0.1613, 0.9996], ["Ga", 0.5038, 0.4994, 0.9971], ["Ga", 0.6719, 0.8381, 0.0024], ["Ga", 0.4963, 0.9951, 0.0009], ["Ga", 0.6703, 0.3367, 0.9992], ["Ga", 0.833, 0.669, 0.003], ["Ga", 0.8359, 0.169, 0.0004], ["N", 0.1703, 0.668, 0.0134], ["N", 0.3308, 0.9976, 0.0138], ["N", 0.1665, 0.1681, 0.011], ["N", 0.3379, 0.4989, 0.0122], ["N", 0.5013, 0.833, 0.0136], ["N", 0.4993, 0.331, 0.0114], ["N", 0.6627, 0.6653, 0.0135], ["N", 0.8383, 0.0049, 0.0139], ["N", 0.665, 0.1663, 0.0117], ["N", 0.8377, 0.5018, 0.0129], ["N", 0.9979, 0.8381, 0.0145], ["N", 0.0028, 0.3363, 0.0123], ["Ga", 0.1672, 0.6664, 0.0528], ["Ga", 0.3331, 0.0003, 0.0529], ["Ga", 0.1661, 0.1669, 0.0513], ["Ga", 0.3341, 0.499, 0.0518], ["Ga", 0.4997, 0.833, 0.0529], ["Ga", 0.4996, 0.3335, 0.0517], ["Ga", 0.6648, 0.6657, 0.0527], ["Ga", 0.8351, 0.0011, 0.0528], ["Ga", 0.6666, 0.1668, 0.0521], ["Ga", 0.8344, 0.4999, 0.0526], ["Ga", 0.9997, 0.8351, 0.0533], ["Ga", 0.0013, 0.334, 0.052], ["N", 0.0, 0.5, 0.0655], ["N", 0.1667, 0.8333, 0.0655], ["N", 0.0, 0.0, 0.0655], ["N", 0.1667, 0.3333, 0.0655], ["N", 0.3333, 0.6667, 0.0655], ["N", 0.3333, 0.1667, 0.0655], ["N", 0.5, 0.5, 0.0655], ["N", 0.6667, 0.8333, 0.0655], ["N", 0.5, 0.0, 0.0655], ["N", 0.6667, 0.3333, 0.0655], ["N", 0.8333, 0.6667, 0.0655], ["N", 0.8333, 0.1667, 0.0655], ["Ga", 0.0, 0.5, 0.1051], ["Ga", 0.1667, 0.8333, 0.1051], ["Ga", 0.0, 0.0, 0.1051], ["Ga", 0.1667, 0.3333, 0.1051], ["Ga", 0.3333, 0.6667, 0.1051], ["Ga", 0.3333, 0.1667, 0.1051], ["Ga", 0.5, 0.5, 0.1051], ["Ga", 0.6667, 0.8333, 0.1051], ["Ga", 0.5, 0.0, 0.1051], ["Ga", 0.6667, 0.3333, 0.1051], ["Ga", 0.8333, 0.6667, 0.1051], ["Ga", 0.8333, 0.1667, 0.1051], ["N", 0.1667, 0.6667, 0.1181], ["N", 0.3333, 1.0, 0.1181], ["N", 0.1667, 0.1667, 0.1181], ["N", 0.3333, 0.5, 0.1181], ["N", 0.5, 0.8333, 0.1181], ["N", 0.5, 0.3333, 0.1181], ["N", 0.6667, 0.6667, 0.1181], ["N", 0.8333, 1.0, 0.1181], ["N", 0.6667, 0.1667, 0.1181], ["N", 0.8333, 0.5, 0.1181], ["N", 0.0, 0.8333, 0.1181], ["N", 1.0, 0.3333, 0.1181], ["Ga", 0.1667, 0.6667, 0.1577], ["Ga", 0.3333, 1.0, 0.1577], ["Ga", 0.1667, 0.1667, 0.1577], ["Ga", 0.3333, 0.5, 0.1577], ["Ga", 0.5, 0.8333, 0.1577], ["Ga", 0.5, 0.3333, 0.1577], ["Ga", 0.6667, 0.6667, 0.1577], ["Ga", 0.8333, 1.0, 0.1577], ["Ga", 0.6667, 0.1667, 0.1577], ["Ga", 0.8333, 0.5, 0.1577], ["Ga", 0.0, 0.8333, 0.1577], ["Ga", 1.0, 0.3333, 0.1577], ["N", 0.0, 0.5, 0.1707], ["N", 0.1667, 0.8333, 0.1707], ["N", 0.0, 0.0, 0.1707], ["N", 0.1667, 0.3333, 0.1707], ["N", 0.3333, 0.6667, 0.1707], ["N", 0.3333, 0.1667, 0.1707], ["N", 0.5, 0.5, 0.1707], ["N", 0.6667, 0.8333, 0.1707], ["N", 0.5, 0.0, 0.1707], ["N", 0.6667, 0.3333, 0.1707], ["N", 0.8333, 0.6667, 0.1707], ["N", 0.8333, 0.1667, 0.1707], ["Ga", 0.0, 0.5, 0.2103], ["Ga", 0.1667, 0.8333, 0.2103], ["Ga", 0.0, 0.0, 0.2103], ["Ga", 0.1667, 0.3333, 0.2103], ["Ga", 0.3333, 0.6667, 0.2103], ["Ga", 0.3333, 0.1667, 0.2103], ["Ga", 0.5, 0.5, 0.2103], ["Ga", 0.6667, 0.8333, 0.2103], ["Ga", 0.5, 0.0, 0.2103], ["Ga", 0.6667, 0.3333, 0.2103], ["Ga", 0.8333, 0.6667, 0.2103], ["Ga", 0.8333, 0.1667, 0.2103], ["N", 0.1667, 0.6667, 0.2233], ["N", 0.3333, 1.0, 0.2233], ["N", 0.1667, 0.1667, 0.2233], ["N", 0.3333, 0.5, 0.2233], ["N", 0.5, 0.8333, 0.2233], ["N", 0.5, 0.3333, 0.2233], ["N", 0.6667, 0.6667, 0.2233], ["N", 0.8333, 1.0, 0.2233], ["N", 0.6667, 0.1667, 0.2233], ["N", 0.8333, 0.5, 0.2233], ["N", 0.0, 0.8333, 0.2233], ["N", 1.0, 0.3333, 0.2233], ["H", 0.3333, 1.0, 0.2439], ["H", 0.1667, 0.1667, 0.2439], ["H", 0.3333, 0.5, 0.2439], ["H", 0.5, 0.8333, 0.2439], ["H", 0.6667, 0.6667, 0.2439], ["H", 0.6667, 0.1667, 0.2439], ["H", 0.8333, 0.5, 0.2439], ["H", 0.0, 0.8333, 0.2439], ["H", 1.0, 0.3333, 0.2439], ["O", 0.8362, 0.3158, 0.7046], ["O", 0.0502, 0.5277, 0.9629], ["Nb", 0.8099, 0.0207, 0.9398], ["Nb", 0.6526, 0.4597, 0.9344], ["Nb", 0.8065, 0.8927, 0.6342], ["La", 0.3194, 0.9851, 0.8225], ["O", 0.5666, 0.553, 0.9052], ["Nb", 0.7549, 0.3921, 0.7734], ["O", 0.2776, 0.3049, 0.891], ["O", 0.3638, 0.0178, 0.9114], ["O", 0.8049, 0.1862, 0.8588], ["Nb", 0.2496, 0.3782, 0.6928], ["O", 0.8051, 0.2864, 0.9074], ["O", 0.0823, 0.4266, 0.9114], ["O", 0.1023, 0.7994, 0.8026], ["O", 0.4887, 0.9796, 0.6047], ["O", 0.922, 0.0369, 0.6562], ["O", 0.3672, 0.2245, 0.8137], ["O", 0.9961, 0.3478, 0.6496], ["O", 0.1831, 0.3542, 0.9601], ["Nb", 0.1205, 0.6749, 0.7827], ["O", 0.3437, 0.5745, 0.9098], ["O", 0.3436, 0.6639, 0.6071], ["O", 0.4116, 0.9979, 0.7793], ["O", 0.5827, 0.4085, 0.6589], ["O", 0.8572, 0.6593, 0.6047], ["O", 0.7369, 0.2117, 0.6554], ["O", 0.658, 0.9759, 0.9179], ["O", 0.5484, 0.5101, 0.6056], ["O", 0.6869, 0.3555, 0.6063], ["La", 0.1624, 0.0912, 0.6407], ["O", 0.5334, 0.505, 0.959], ["O", 0.7817, 0.4223, 0.842], ["La", 0.183, 0.1948, 0.9326], ["O", 0.3464, 0.6505, 0.9632], ["O", 0.5341, 0.1848, 0.8448], ["La", 0.5847, 0.1278, 0.8883], ["O", 0.1547, 0.8066, 0.7519], ["O", 0.3588, 0.4701, 0.724], ["O", 0.6434, 0.4308, 0.7961], ["O", 0.5061, 0.0542, 0.6887], ["O", 0.1432, 0.6365, 0.6452], ["O", 0.2308, 0.7457, 0.9246], ["Nb", 0.8259, 0.329, 0.6263], ["O", 0.4412, 0.9531, 0.9646], ["Nb", 0.3369, 0.9507, 0.7453], ["O", 0.8285, 0.6974, 0.9671], ["O", 0.2049, 0.5609, 0.7036], ["O", 0.8388, 0.1627, 0.9631], ["O", 0.0594, 0.2592, 0.697], ["O", 0.6547, 0.8425, 0.6045], ["O", 0.8546, 0.514, 0.6439], ["O", 0.6462, 0.905, 0.6508], ["O", 0.3321, 0.559, 0.8547], ["O", 0.3867, 0.9149, 0.8666], ["Nb", 0.1887, 0.5888, 0.8429], ["O", 0.8243, 0.196, 0.6031], ["O", 0.9579, 0.1357, 0.9107], ["Nb", 0.9284, 0.7858, 0.936], ["O", 0.0426, 0.4975, 0.8135], ["O", 0.0038, 0.4873, 0.605], ["Nb", 0.1891, 0.567, 0.9379], ["O", 0.2917, 0.1448, 0.606], ["Nb", 0.2924, 0.9436, 0.9461], ["Nb", 0.9435, 0.2792, 0.8911], ["O", 0.6584, 0.3262, 0.743], ["La", 0.5449, 0.7132, 0.9332], ["Nb", 0.1637, 0.4856, 0.6316], ["O", 0.405, 0.8306, 0.657], ["O", 0.1496, 0.8049, 0.6029], ["Nb", 0.4853, 0.838, 0.624], ["O", 0.2786, 0.4684, 0.6581], ["O", 0.5074, 0.7334, 0.7022], ["Nb", 0.8689, 0.3352, 0.8317], ["O", 0.6891, 0.8754, 0.9659], ["O", 0.74, 0.709, 0.6468], ["O", 0.1078, 0.9001, 0.9176], ["O", 0.3089, 0.1148, 0.9618], ["O", 0.1621, 0.9405, 0.8613], ["O", 0.9513, 0.9687, 0.6061], ["O", 0.9325, 0.5477, 0.7686], ["Nb", 0.5476, 0.9105, 0.6875], ["O", 0.8118, 0.844, 0.9217], ["Nb", 0.6789, 0.5228, 0.6313], ["Nb", 0.2208, 0.8618, 0.8851], ["O", 0.6901, 0.3735, 0.9627], ["Nb", 0.8711, 0.213, 0.6835], ["Nb", 0.5333, 0.3374, 0.8285], ["O", 0.4162, 0.8596, 0.7244], ["Nb", 0.3424, 0.6416, 0.7268], ["O", 0.1706, 0.365, 0.6051], ["O", 0.1225, 0.8253, 0.9656], ["O", 0.7872, 0.2696, 0.7959], ["O", 0.9852, 0.0016, 0.9596], ["O", 0.2712, 0.7194, 0.8153], ["O", 0.1363, 0.6729, 0.8695], ["La", 0.5398, 0.2632, 0.6989], ["O", 0.562, 0.3106, 0.913], ["O", 0.5057, 0.4488, 0.8529], ["O", 0.2612, 0.6453, 0.7611], ["O", 0.0378, 0.3936, 0.8573], ["Nb", 0.0242, 0.6989, 0.6299], ["O", 0.3556, 0.104, 0.7287], ["O", 0.0435, 0.8458, 0.6499], ["Nb", 0.4037, 0.4814, 0.8827], ["O", 0.7389, 0.0318, 0.6974], ["O", 0.3059, 0.2549, 0.6826], ["O", 0.8378, 0.6049, 0.9201]]}, "definitions": "The barrier for holes is the channel's valence edge less the insulator's, and that for electrons is the insulator's conduction edge less the channel's. By our own rule, the glass's valence edge passes over one filled level for every 20 anions, which in oxides usually puts it 0.2 to 0.7 eV under the highest, and with nitrogen can put it further. Its conduction edge passes over up to as many empty levels that are spread over fewer than ten atoms.", "run_times": ["r²SCAN and HSE06 on the channel's crystal (4 atoms): 11 s on 16 vCPUs (Intel Xeon).", "melt, quench and vibrations of the glass with PET-MAD, 6 runs (99 atoms): 1,762 to 2,413 s each on 4 vCPUs (AMD EPYC).", "r²SCAN relaxation of the glass in the DFT code, 6 runs (99 atoms): 190 to 1,430 s each on 16 vCPUs (Intel Xeon).", "levels of the glass in the DFT code, once with HSE06 and twice with dielectric-dependent PBE0, 6 runs (99 atoms): 485 to 938 s each on 16 vCPUs (Intel Xeon).", "melt and quench of the insulator on the channel with PET-MAD, 10 runs (276 atoms): 1,165 to 1,788 s each on 16 vCPUs (AMD EPYC).", "r²SCAN relaxation of the stack in the DFT code, 10 runs (366 atoms): 422 to 1,496 s each on 16 vCPUs (Intel Xeon)."]}